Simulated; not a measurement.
{"material": "amorphous Sb₂₆S₃₇Se₃₇", "nominal_atomic_percent": {"S": 37.0, "Sb": 26.0, "Se": 37.0}, "how_its_cells_were_made": "A learned potential (a NEP) cooled 6 melts of about 100 atoms (starting temperature 1200 K) at 0.7 K/ps, under 0.3 GPa, and another, PET-MAD, annealed them. VASP, in r²SCAN+rVV10 without spin, then relaxed each glass's atoms and volume at 0 K. The melts were cooled under a load, which was chosen to bring six trial glasses near their measured densities. So fast a quench leaves more disorder than a real glass has, and the composition may really crystallise or unmix.", "cells": 6, "density": {"method": "The volume that VASP's r²SCAN+rVV10 gave after the learned potential's quench.", "known_error": "It was about 4% under the measured density in 32 chalcogenide glasses and films.", "g_per_cm3": 4.23}, "thermal_conductivity": {"method": "Calculated by the harmonic theory of Allen and Feldman, in r²SCAN+rVV10 without spin, by our plane-wave PAW DFT code. That relaxed each cell's atoms again at its volume, to 0.003 eV/Å, and found its force constants by perturbation theory, at 300 eV and Γ. They were interpolated to 4×4×4 wavevectors. The long-ranged forces of the Born charges are left out in every cell, where the filled and empty levels at that k-point, which may be a defect's, lie within 0.5 eV, and the levels there are smeared by 0.05 eV. A mode's diffusivity sums its couplings to the others by the heat flux, and we gave that sum's delta function a Gaussian's standard deviation of 0.41 to 0.42 meV, which is four spacings of the lower half of the modes. The modes have Bose–Einstein statistics, and the structure is frozen at every temperature. Anharmonicity, the long free paths of sound waves, any electrons' heat and a film's interfaces are left out.", "known_error": "It usually reads low, and it failed its check on changes. For about 35 chalcogenide glasses and films at room temperature, it gave a median of about 0.75 of the measured value, and 0.6 to 1.15 for eight in ten. Most bulk selenides read about 0.7, as did Ge₂Sb₂Te₅, the best-measured film, while one laboratory's films and two Te-rich glasses mostly read high. It followed the changes among bulk Ge–Ga–Se glasses, but among like tellurides it did worse than assuming none. Other temperatures are unchecked, and many such glasses soften or crystallise below 600 K.", "numerical_tests": "In tests on about ten chalcogenide cells, another k-point moved the value at 300 K by up to 4%, and the recommended 500 eV by about 1% at most. Leaving out the Born charges' forces lowered it by 2 to 6%. VASP's force constants, with our own sum, gave 7% more in one cell. Twice the atoms moved GeSe₂'s by −1 ± 3%.", "cautions": ["Some of these results are doubtful; see the notes after them."], "at_300_k_w_per_m_k": 0.152, "its_standard_error_over_the_cells": 0.002, "by_cell_at_300_k_w_per_m_k": {"1": 0.16, "2": 0.158, "3": 0.151, "4": 0.148, "5": 0.146, "6": 0.149}, "thermal_diffusivity_at_300_k_mm2_per_s": 0.112, "by_temperature_w_per_m_k": {"100 K": 0.138, "150 K": 0.146, "200 K": 0.149, "250 K": 0.151, "300 K": 0.152, "400 K": 0.153, "500 K": 0.154, "600 K": 0.154}, "notes_on_the_results": {"cautions": ["In cells 1, 2, 5 and 6, some interpolated modes away from Γ are imaginary, and are left out."]}}, "minimum_thermal_conductivity": {"method": "Cahill and Pohl's formula, for comparison, with the speeds of sound from Voigt's averages of VASP's r²SCAN+rVV10 elastic constants. For those a learned potential proposed how the ions follow a strain.", "known_error": "It reads high. For about 35 chalcogenides, the value at 300 K was a median 1.3 times the measured one, and 1.1 to 2.1 for eight in ten. Such cells' Young's moduli average about 14% under the measured ones, so the speeds are probably a little low.", "longitudinal_and_transverse_speeds_km_per_s": [2.34, 1.26], "at_300_k_w_per_m_k": 0.28, "at_high_temperature_w_per_m_k": 0.29}, "thermodynamics": {"method": "Our harmonic sums over the same r²SCAN+rVV10 modes of our DFT code, at constant volume.", "known_error": "They weren't checked against measurements. They leave out anharmonicity, expansion, the glass transition and the configurational entropy.", "heat_capacity_j_per_g_k": {"100 K": 0.23, "150 K": 0.275, "200 K": 0.299, "250 K": 0.313, "300 K": 0.321, "400 K": 0.33, "500 K": 0.334, "600 K": 0.337}, "vibrational_entropy_at_300_k_j_per_k_and_mole_of_atoms": 40.2, "zero_point_energy_mev_per_atom": 28.9}, "vibrations": {"method": "Our sums over the same harmonic r²SCAN+rVV10 modes and Allen–Feldman diffusivities of our DFT code, with the cells pooled. A participation ratio is 1 where all atoms share a mode's energy equally.", "known_error": "They weren't checked against measurements. In four cells of various glasses, VASP's wavenumbers agreed within about 5 cm⁻¹ (root mean square). So small a cell describes the lowest band poorly, and overstates a localised mode's participation ratio.", "columns": ["per cent of the modes", "their mean diffusivity in mm²/s", "per cent of the conductivity at 300 K", "their mean participation ratio at Γ"], "by_wavenumber_per_cm": {"0 to 50": [16.4, 0.31, 48.4, 0.4], "50 to 100": [24.2, 0.146, 33.3, 0.39], "100 to 150": [16.3, 0.071, 10.7, 0.26], "150 to 200": [12.1, 0.034, 3.7, 0.13], "200 to 250": [9.1, 0.017, 1.3, 0.08], "250 to 300": [9.3, 0.023, 1.7, 0.07], "300 to 350": [7.5, 0.013, 0.8, 0.05], "350 to 400": [2.8, 0.002, 0.0, 0.02], "400 to 450": [0.9, 0.0, 0.0, 0.02], "450 to 500": [1.1, 0.0, 0.0, 0.02], "500 to 550": [0.3, 0.0, 0.0, 0.02]}}, "run_times": ["r²SCAN+rVV10 relaxation, perturbation theory and Allen–Feldman sums in our DFT code, 6 runs (100 atoms): 694 to 956 s each on 16 vCPUs (AMD EPYC)."]}